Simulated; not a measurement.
{"series": "Fluorite oxides with 2 Al on cation sites and 1 anion vacancy, in a cell of 32 formula units, as a (001) film at -3% strain", "what_changes": "the host", "about": "These values are gathered from the members' own records, and the series may have further members that aren't given here. A pair of members is compared in the methods that have both. The methods disagree on it if two put it in opposite orders, each by more than any stated margin, and it's otherwise too close to tell if one is within that margin. Signs are counted likewise. A percentage is null where the mean size is within the margin. Agreement between methods doesn't show that they're right.", "quantities": [{"quantity": "the monoclinic (P2₁/c) phase's energy over that of the polar phase in the film's named orientation, in meV per formula unit"}, {"quantity": "the tetragonal (P4₂/nmc) phase's energy over that of the polar phase in the film's named orientation, in meV per formula unit"}, {"quantity": "the best-oriented polar phase's energy over that of the polar phase in the film's named orientation, in meV per formula unit"}, {"quantity": "the polar phase's gap, in eV", "methods_and_checks": ["DFT, from structures that the learned potential PET-MAD proposed. Each semilocal functional has its own relaxations, and any other method is a single point on those of r²SCAN+rVV10. A film is a bulk cell, strained from its own composition's stress-free polar phase. The gap counts a defect's level. The nearest checks against measurements follow. The HSE06 gap, against a film of Hf0.5Zr0.5O2: 6% too high on 1 value (mark 10%). This met our marks."], "members": [{"member": "Hf0.5Zr0.5O2", "r²SCAN+rVV10": 4.17, "r²SCAN": 4.17, "PBEsol": 3.68, "LDA": 3.68, "HSE06": 5.3}, {"member": "HfO2", "r²SCAN+rVV10": 4.39, "r²SCAN": 4.4, "PBEsol": 3.87, "LDA": 3.88, "HSE06": 5.54}, {"member": "ZrO2", "r²SCAN+rVV10": 4.07, "r²SCAN": 4.09, "PBEsol": 3.6, "LDA": 3.58, "HSE06": 5.2}], "agreement": {"margin": 0.03, "all methods": {"on_each_member's_sign": {"agree": 3, "disagree": 0}, "on_each_pair's_order": {"agree": 3, "disagree": 0}}, "r²SCAN against r²SCAN+rVV10": {"on_each_member's_sign": {"agree": 3, "disagree": 0}, "on_each_pair's_order": {"agree": 3, "disagree": 0}, "mean_difference": 0.01, "mean_absolute_difference_as_percent_of_the_mean_size": 0.2, "mean_absolute_difference_in_changes_between_members_as_percent_of_their_mean_size": 6.2}, "PBEsol against r²SCAN+rVV10": {"on_each_member's_sign": {"agree": 3, "disagree": 0}, "on_each_pair's_order": {"agree": 3, "disagree": 0}, "mean_difference": -0.493, "mean_absolute_difference_as_percent_of_the_mean_size": 11.7, "mean_absolute_difference_in_changes_between_members_as_percent_of_their_mean_size": 15.6}, "LDA against r²SCAN+rVV10": {"on_each_member's_sign": {"agree": 3, "disagree": 0}, "on_each_pair's_order": {"agree": 3, "disagree": 0}, "mean_difference": -0.497, "mean_absolute_difference_as_percent_of_the_mean_size": 11.8, "mean_absolute_difference_in_changes_between_members_as_percent_of_their_mean_size": 6.3}, "HSE06 against r²SCAN+rVV10": {"on_each_member's_sign": {"agree": 3, "disagree": 0}, "on_each_pair's_order": {"agree": 3, "disagree": 0}, "mean_difference": 1.14, "mean_absolute_difference_as_percent_of_the_mean_size": 27.0, "mean_absolute_difference_in_changes_between_members_as_percent_of_their_mean_size": 6.3}}}, {"quantity": "the barrier to uniform reversal by the tetragonal structure, in meV per formula unit"}, {"quantity": "the barrier to uniform reversal across the cation planes, in meV per formula unit"}, {"quantity": "the barrier on the lowest free path found, in meV per formula unit"}, {"quantity": "the polarisation that reverses by the tetragonal structure, in μC/cm²", "methods_and_checks": ["DFT, from structures that the learned potential PET-MAD proposed. Each semilocal functional has its own relaxations, and any other method is a single point on those of r²SCAN+rVV10. A film is a bulk cell, strained from its own composition's stress-free polar phase. The nearest checks against measurements follow, for r²SCAN+rVV10. The polarisation by the tetragonal route, against spontaneous ones inferred from Y-doped HfO2 films: 12% off on 3 values (mark 20%). This met our marks. That polarisation, against √3 times the remanent one of (111) HfO2 films with Ce, Y or Zr: 2.1 times as large on 5 values (mark 20%); the changes are 46% off; 2 of 2 go the right way. This missed our marks. A remanent value counts only the part of a film that is polar and switches."], "members": [{"member": "Hf0.5Zr0.5O2", "r²SCAN+rVV10": 54.4, "r²SCAN": 53.2, "PBEsol": 54.9, "LDA": 55.5}, {"member": "HfO2", "r²SCAN+rVV10": 54.7, "r²SCAN": 53.5, "PBEsol": 55.2, "LDA": 56.3}, {"member": "ZrO2", "r²SCAN+rVV10": 53.0, "r²SCAN": 52.0, "PBEsol": 53.7, "LDA": 52.6}], "agreement": {"margin": 0.3, "all methods": {"on_each_member's_sign": {"agree": 3, "disagree": 0}, "on_each_pair's_order": {"agree": 2, "disagree": 0, "too_close_to_tell": 1}}, "r²SCAN against r²SCAN+rVV10": {"on_each_member's_sign": {"agree": 3, "disagree": 0}, "on_each_pair's_order": {"agree": 2, "disagree": 0, "too_close_to_tell": 1}, "mean_difference": -1.13, "mean_absolute_difference_as_percent_of_the_mean_size": 2.1, "mean_absolute_difference_in_changes_between_members_as_percent_of_their_mean_size": 11.8}, "PBEsol against r²SCAN+rVV10": {"on_each_member's_sign": {"agree": 3, "disagree": 0}, "on_each_pair's_order": {"agree": 2, "disagree": 0, "too_close_to_tell": 1}, "mean_difference": 0.567, "mean_absolute_difference_as_percent_of_the_mean_size": 1.0, "mean_absolute_difference_in_changes_between_members_as_percent_of_their_mean_size": 11.8}, "LDA against r²SCAN+rVV10": {"on_each_member's_sign": {"agree": 3, "disagree": 0}, "on_each_pair's_order": {"agree": 2, "disagree": 0, "too_close_to_tell": 1}, "mean_difference": 0.767, "mean_absolute_difference_as_percent_of_the_mean_size": 1.9, "mean_absolute_difference_in_changes_between_members_as_percent_of_their_mean_size": 117.6}}}, {"quantity": "the polarisation that reverses across the cation planes, in μC/cm²", "methods_and_checks": ["DFT, from structures that the learned potential PET-MAD proposed. Each semilocal functional has its own relaxations, and any other method is a single point on those of r²SCAN+rVV10. A film is a bulk cell, strained from its own composition's stress-free polar phase. The nearest checks against measurements follow, for r²SCAN+rVV10. The polarisation by the tetragonal route, against spontaneous ones inferred from Y-doped HfO2 films: 12% off on 3 values (mark 20%). This met our marks. That polarisation, against √3 times the remanent one of (111) HfO2 films with Ce, Y or Zr: 2.1 times as large on 5 values (mark 20%); the changes are 46% off; 2 of 2 go the right way. This missed our marks. A remanent value counts only the part of a film that is polar and switches."], "members": [{"member": "Hf0.5Zr0.5O2", "r²SCAN+rVV10": 70.4, "r²SCAN": 70.8, "PBEsol": 70.0, "LDA": 71.7}, {"member": "HfO2", "r²SCAN+rVV10": 66.8, "r²SCAN": 67.4, "PBEsol": 66.5, "LDA": 67.5}, {"member": "ZrO2", "r²SCAN+rVV10": 65.7, "r²SCAN": 66.3, "PBEsol": 65.9, "LDA": 67.6}], "agreement": {"margin": 0.3, "all methods": {"on_each_member's_sign": {"agree": 3, "disagree": 0}, "on_each_pair's_order": {"agree": 2, "disagree": 0, "too_close_to_tell": 1}}, "r²SCAN against r²SCAN+rVV10": {"on_each_member's_sign": {"agree": 3, "disagree": 0}, "on_each_pair's_order": {"agree": 3, "disagree": 0}, "mean_difference": 0.533, "mean_absolute_difference_as_percent_of_the_mean_size": 0.8, "mean_absolute_difference_in_changes_between_members_as_percent_of_their_mean_size": 4.3}, "PBEsol against r²SCAN+rVV10": {"on_each_member's_sign": {"agree": 3, "disagree": 0}, "on_each_pair's_order": {"agree": 3, "disagree": 0}, "mean_difference": -0.167, "mean_absolute_difference_as_percent_of_the_mean_size": 0.4, "mean_absolute_difference_in_changes_between_members_as_percent_of_their_mean_size": 12.8}, "LDA against r²SCAN+rVV10": {"on_each_member's_sign": {"agree": 3, "disagree": 0}, "on_each_pair's_order": {"agree": 2, "disagree": 0, "too_close_to_tell": 1}, "mean_difference": 1.3, "mean_absolute_difference_as_percent_of_the_mean_size": 1.9, "mean_absolute_difference_in_changes_between_members_as_percent_of_their_mean_size": 25.5}}}]}